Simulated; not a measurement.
{"formula": "Ba12CaAu6", "space_group": "Im-3", "property": "Bader charges", "method": {"name": "r²SCAN, with Bader's analysis of the density", "program": "our DFT code", "known_error": "In our tests on over 100 crystals, our DFT code's and VASP's mean charges of an element differed by 0.01 e in the median, and by about 0.3 e at most, in perchlorates, where our DFT code's match a calculation with all the electrons."}, "notes": ["A Bader charge is not an oxidation state: in a salt it's usually smaller, and in an alloy it also counts how the atoms share the space.", "Our own script averages the atoms' charges, and gives any maximum of the density on a bond between two like atoms of a non-metal or metalloid to those atoms.", "The values leave out spin–orbit coupling.", "The remaining notes are on the crystal's structure and ground state.", "r²SCAN can give a metal moments that are too large, or that the real one lacks, and can choose the wrong order."], "caution": "Some of these results are doubtful; see the notes after them.", "structure": {"cell": {"a": 12.037}, "sites": [["Ba", "24g", 0, 0.1773, 0.3195], ["Ca", "2a", 0, 0, 0], ["Au", "12e", 0.1229, 0, 0.5]], "relaxed_in": "r²SCAN", "starting_structure": "a calculated one from the Alexandria database"}, "values": {"mean_charges_e": null}, "ground_state": {"method": "r²SCAN", "program": "our DFT code", "energy_above_hull_meV_per_atom": 36, "magnetic_order": "ferromagnetic", "kind_of_order_is_decided_in_this_method": false}, "notes_on_the_results": {"notes": ["A run for this analysis departs from the ground state's: a moment differs by 0.66 μB. So one of the two isn't converged, or they are in different states. For that reason its figures, which follow, don't count as the crystal's values.", "Bader charges, in e, as each element's mean: Ba +0.89, Ca −1.67 and Au −1.50.", "The atoms' regions have mean volumes, in Å³, of: Ba 42.3, Ca 98.3 and Au 44.3.", "The remaining notes are on the crystal's structure and ground state.", "The magnetic order is undecided, since no order with opposed spins was tried."]}, "run_times": {"this_property": ["Our DFT code, r²SCAN single point with Bader charges, 2 runs (19 atoms, 5×5×5 k-mesh, spin-polarised): 2.8 to 3.9 min each on 16 vCPUs (Intel Xeon)."]}}